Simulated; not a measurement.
{"material": "ZnS with Ca on 33.3% of the cation sites, stress-free", "series": ["ZnS with 16 X on cation sites, in a cell of 48 formula units, stress-free: the element X changes", "ZnS with n Ca on cation sites, in a cell of 48 formula units, stress-free: the number n changes"], "method": "Plane-wave PAW DFT in our DFT code, with static nuclei, in a neutral periodic cell of 48 formula units, Zn32Ca16S48. Structures were searched with the learned potential PET-MAD, which also proposed the steps, and relaxed on r²SCAN+rVV10's forces at the k-point (¼, ¼, ¼). Values in r²SCAN, PBEsol and LDA are each relaxed again in that functional, on its own lattice, and HSE06's are single points on the r²SCAN+rVV10 structures. Energies, gaps and charges are taken on four k-points that include Γ, after a search for lower electronic states, which also tries spin in the main method, and in the others if the gap is narrow. A gap is between the last filled and the first empty level there, a defect's included. The smooth cutoff is centred at 570 eV, or 510 eV in HSE06. The cell's size and c/a are free, and it keeps its hexagonal or cubic shape. The cations are in one fixed quasi-random arrangement. Coordinations are Hoppe's effective ones, with their weighted bond lengths. The layered structure is the wurtzite's own cell, relaxed with each column's mean buckling held at zero, so it needn't be a minimum. Rock salt and zinc blende have a quasi-random arrangement of their own. Two cells' levels are lined up by the mean electrostatic potential at their S atoms. There is no vibrational, surface or interface energy.", "known_errors": ["The checks against measurements give mean differences, for r²SCAN+rVV10 unless another method is named. Our marks were set beforehand. A value's is in brackets, and changes between compositions or stresses have to be within 50% of their size, with 80% going the right way.", "The lattice constant a, against AlScN and GaScN films: 0.8% off on 13 values (mark 1%); the changes are 31% off; 9 of 9 go the right way. This met our marks.", "The ratio c/a, against AlScN, AlBN, GaScN and ZnMgO films: 0.9% off on 20 values (mark 1.5%); the changes are 33% off; 12 of 12 go the right way. This met our marks.", "The HSE06 gap, against AlScN, AlBN, AlYN and ZnMgO films: 12% off on 13 values (mark 10%); the changes are 39% off; 7 of 8 go the right way. This missed our marks.", "The dopant's share past which rock salt is lower than wurtzite, against where it first appears in films: 33% off on 4 values (mark 25%). This missed our marks. It's 49% against 35 to 40% in AlScN, 37% against 58% in ZnMgO, and 19% against 30% in AlCrN.", "Other dopants weren't checked, nor the effects of vacancies or strain.", "VASP's r²SCAN+rVV10 differs by 1% on 7 energies (of 339 meV per formula unit on average).", "In undoped crystals, on 33 energies (of 350 meV per formula unit on average), the differences from the RPA are 3% for r²SCAN+rVV10, 5% for r²SCAN, 9% for PBEsol, 6% for LDA and 4% for HSE06.", "A doped cell's stress-free phases are searched twice, the second time harder. So a lower form may remain.", "Another quasi-random arrangement of the dopants changed 36 energies between phases by 5% on average, and 27 meV per formula unit at most."], "doubts": ["Some of these results are doubtful; see the notes after them."], "energy_over_the_wurtzite_phase_meV_per_formula_unit": {"layered hexagonal (held flat)": {"r²SCAN+rVV10": 152.0, "r²SCAN": 155.2, "PBEsol": 143.8, "LDA": 150.2, "HSE06": 144.1, "methods_agree_on_the_sign": "yes"}, "rock salt": {"r²SCAN+rVV10": 138.3, "PBEsol": 145.1, "LDA": 134.1, "HSE06": 198.9, "methods_agree_on_the_sign": "yes among these, but there is no value in r²SCAN"}}, "lowest_of_these": {"r²SCAN+rVV10": "wurtzite", "r²SCAN": "wurtzite", "PBEsol": "wurtzite", "LDA": "wurtzite", "HSE06": "wurtzite"}, "changes": {"from": "ZnS, stress-free", "the layered hexagonal (held flat) phase's energy over the wurtzite phase's, in meV per formula unit": {"r²SCAN+rVV10": -197.7, "r²SCAN": -193.7, "PBEsol": -197.4, "LDA": -211.4, "HSE06": -191.0, "methods_agree_on_the_sign": "yes"}, "the wurtzite phase's gap, in eV": {"r²SCAN+rVV10": -0.1, "r²SCAN": -0.01, "PBEsol": 0.01, "LDA": -0.08, "HSE06": -0.15, "methods_agree_on_the_sign": "too close to tell"}, "the wurtzite phase's last filled and first empty levels, in eV": {"HSE06": [-0.57, -0.71]}}, "phases": {"wurtzite": {"search": "PET-MAD relaxed 51 starts, of which 51 kept this phase, and r²SCAN+rVV10 refined 2.", "r²SCAN+rVV10": {"a_A": 4.027, "c_A": 6.257, "c_over_a": 1.554, "mean_u": 0.392, "least_and_most_buckling_of_a_column_A": [0.39, 0.87], "volume_per_cation_site_A3": 43.94, "by_element": {"Zn": {"coordination": 3.9, "bond_A": 2.35, "bader_charge_e": 0.96}, "Ca": {"coordination": 4.4, "bond_A": 2.71, "bader_charge_e": 1.51}, "S": {"coordination": 3.6, "bond_A": 2.412, "bader_charge_e": -1.14}}}, "r²SCAN": {"a_A": 4.064, "c_A": 6.305}, "PBEsol": {"a_A": 4.013, "c_A": 6.25}, "LDA": {"a_A": 3.952, "c_A": 6.148}, "gap_eV": {"r²SCAN+rVV10": 2.68, "r²SCAN": 2.77, "PBEsol": 2.17, "LDA": 2.11, "HSE06": 3.35}}, "layered hexagonal (held flat)": {"r²SCAN+rVV10": {"a_A": 4.216, "c_A": 5.686, "c_over_a": 1.349, "mean_u": 0.5, "least_and_most_buckling_of_a_column_A": [0.0, 0.0], "volume_per_cation_site_A3": 43.77, "by_element": {"Zn": {"coordination": 3.6, "bond_A": 2.359, "bader_charge_e": 0.99}, "Ca": {"coordination": 4.8, "bond_A": 2.716, "bader_charge_e": 1.5}, "S": {"coordination": 3.6, "bond_A": 2.438, "bader_charge_e": -1.16}}}, "r²SCAN": {"a_A": 4.23, "c_A": 5.763}, "PBEsol": {"a_A": 4.217, "c_A": 5.589}, "LDA": {"a_A": 4.162, "c_A": 5.505}, "gap_eV": {"r²SCAN+rVV10": 2.32, "r²SCAN": 2.4, "PBEsol": 1.82, "LDA": 1.62, "HSE06": 2.94}, "last_filled_and_first_empty_levels'_shifts_from_the_wurtzite_phase_eV": {"HSE06": [0.26, -0.14]}}, "rock salt": {"search": "PET-MAD relaxed 27 starts, of which 0 kept this phase, and r²SCAN+rVV10 refined 2.", "r²SCAN+rVV10": {"a_A": 5.348, "volume_per_cation_site_A3": 38.24, "by_element": {"Zn": {"coordination": 4.6, "bond_A": 2.463, "bader_charge_e": 1.0}, "Ca": {"coordination": 5.8, "bond_A": 2.778, "bader_charge_e": 1.5}, "S": {"coordination": 4.6, "bond_A": 2.536, "bader_charge_e": -1.17}}}, "PBEsol": {"a_A": 5.323}, "LDA": {"a_A": 5.258}, "gap_eV": {"r²SCAN+rVV10": 2.19, "PBEsol": 1.77, "LDA": 1.69, "HSE06": 2.84}, "last_filled_and_first_empty_levels'_shifts_from_the_wurtzite_phase_eV": {"HSE06": [0.28, -0.23]}}, "zinc blende": {"search": "PET-MAD relaxed 51 starts, of which 51 kept this phase, and r²SCAN+rVV10 refined 2.", "not_found": "In r²SCAN+rVV10 it distorted past our own limit of 0.40 Å rms. It ended 0.46 Å rms from that lattice's sites. That end lies at +27.0 meV per formula unit from the wurtzite phase."}}, "r²SCAN+rVV10_structure_of_the_wurtzite_phase": {"cell_A": [[12.082, 0.0, 0.0], [0.0, 13.951, 0.0], [0.0, 0.0, 12.514]], "fractional_positions": {"Zn": "0.0067 0.0198 0.0004; 0.1704 0.2458 0.0035; 0.0076 0.1586 0.2579; 0.9902 0.0101 0.5087; 0.1381 0.2607 0.5055; 0.9907 0.1698 0.7568; 0.1487 0.4175 0.7607; 0.0003 0.6773 0.2681; 0.1655 0.9293 0.2723; 0.9775 0.4906 0.5169; 0.0025 0.6683 0.7382; 0.1619 0.9207 0.7466; 0.3420 0.1760 0.2720; 0.4955 0.3987 0.2669; 0.5199 0.2486 0.5131; 0.3238 0.4972 0.0244; 0.5023 0.7474 0.9994; 0.5291 0.9244 0.2719; 0.5281 0.7397 0.5069; 0.5044 0.9062 0.7384; 0.8244 0.2284 0.0043; 0.6782 0.1660 0.2656; 0.6852 0.9934 0.5062; 0.8284 0.2458 0.5105; 0.6789 0.1502 0.7572; 0.8114 0.4038 0.7549; 0.6299 0.5014 0.9958; 0.8553 0.9255 0.2610; 0.6805 0.5064 0.5078; 0.8375 0.7492 0.5135; 0.6735 0.6709 0.7548; 0.8432 0.9275 0.7499", "Ca": "0.1207 0.4097 0.2094; 0.9617 0.4875 0.9603; 0.1395 0.7773 0.0433; 0.1773 0.7515 0.4747; 0.3370 0.0166 0.0200; 0.5231 0.2747 0.9841; 0.3539 0.0094 0.4692; 0.3225 0.1626 0.7212; 0.4874 0.4274 0.7035; 0.3811 0.6650 0.2253; 0.3142 0.4823 0.4574; 0.3200 0.6684 0.7793; 0.6605 0.9614 0.0178; 0.7953 0.4099 0.2450; 0.8533 0.7510 0.9504; 0.7209 0.6700 0.2288", "S": "0.0137 0.0041 0.1904; 0.1743 0.2223 0.1909; 0.9881 0.1672 0.4436; 0.1129 0.4073 0.4266; 0.0009 0.0110 0.6933; 0.1343 0.2629 0.6910; 0.9996 0.1799 0.9437; 0.1660 0.4115 0.9610; 0.9477 0.5353 0.1758; 0.1759 0.7577 0.2503; 0.9824 0.6513 0.4526; 0.1508 0.9421 0.4516; 0.9793 0.4949 0.7106; 0.1500 0.7632 0.6876; 0.0376 0.6576 0.9185; 0.1586 0.9402 0.9331; 0.3513 0.0037 0.2389; 0.5113 0.2417 0.2068; 0.3308 0.2058 0.4597; 0.5247 0.4097 0.4564; 0.3366 0.9744 0.6826; 0.5255 0.2383 0.6988; 0.3311 0.1885 0.9337; 0.4685 0.4517 0.9185; 0.3291 0.4724 0.2147; 0.5508 0.7858 0.1749; 0.3746 0.6658 0.4407; 0.5367 0.9007 0.4522; 0.2845 0.5010 0.6751; 0.5157 0.7432 0.6924; 0.3308 0.6676 0.0021; 0.4786 0.8952 0.9221; 0.6886 0.0071 0.2211; 0.8434 0.2303 0.1902; 0.6714 0.1589 0.4522; 0.8232 0.4066 0.4578; 0.6728 0.9918 0.6933; 0.8282 0.2444 0.6974; 0.6764 0.1419 0.9418; 0.7700 0.3886 0.9429; 0.6138 0.5059 0.1819; 0.8894 0.7827 0.1690; 0.6869 0.6635 0.4455; 0.8453 0.9115 0.4491; 0.6843 0.5143 0.6924; 0.8365 0.7568 0.7055; 0.6589 0.6598 0.9440; 0.8575 0.9370 0.9326"}}, "notes_on_the_results": {"doubts": ["In r²SCAN, the rock salt phase distorted past our own limit of 0.40 Å rms. It ended 0.48 Å rms from that lattice's sites."]}, "run_times": ["one phase's search with PET-MAD, and its r²SCAN+rVV10 relaxations in our DFT code, 6 runs (96 atoms): 205 to 533 s each on 8 vCPUs (AMD EPYC, AMD EPYC 9755).", "one route's r²SCAN+rVV10 relaxations and elastic bands in our DFT code, with starts and steps from PET-MAD (96 atoms): 1,245 s on 8 vCPUs (AMD EPYC 9755).", "r²SCAN+rVV10 single points in our DFT code, with a search for lower electronic states and Bader charges (96 atoms): 1,335 s on 8 vCPUs (AMD EPYC 9755).", "the phases, bands and saddle relaxed again in r²SCAN, in our DFT code, with steps from PET-MAD (96 atoms): 2,056 s on 8 vCPUs (AMD EPYC 9755).", "r²SCAN single points in our DFT code, with a search for lower electronic states (96 atoms): 234 s on 8 vCPUs (AMD EPYC 9755).", "the phases, bands and saddle relaxed again in PBEsol, in our DFT code, with steps from PET-MAD (96 atoms): 1,537 s on 8 vCPUs (AMD EPYC 9755).", "PBEsol single points in our DFT code, with a search for lower electronic states (96 atoms): 182 s on 8 vCPUs (AMD EPYC 9755).", "the phases, bands and saddle relaxed again in LDA, in our DFT code, with steps from PET-MAD (96 atoms): 1,551 s on 8 vCPUs (AMD EPYC 9755).", "LDA single points in our DFT code, with a search for lower electronic states (96 atoms): 139 s on 8 vCPUs (AMD EPYC 9755).", "HSE06 single points in our DFT code, with a search for lower electronic states (96 atoms): 48 s on one H100."]}